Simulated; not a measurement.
{"formula": "BaLaAuTe2S", "space_group": "Cmcm", "property": "surface energy and band edges", "of": {"face": "(1 0 0)", "termination": "BaLaAuTe2S, with BaLaAuTe2S at 2.23 Å beneath it as cut"}, "method": {"name": "r²SCAN+rVV10 on a slab", "program": "dft"}, "notes": ["The cut breaks 4.9 Ba–Te (3.57 Å), 4.9 La–Te (3.22 Å), 2.4 Au–S (2.63 Å) and 2.4 Ba–S (3.21 Å) bonds per nm², besides 4.9 La–Au (3.56 Å) contacts, for the two new faces together.", "The slab is bare and stoichiometric. A learned potential (PET-OMat) chose its cut and starting positions, from which r²SCAN+rVV10 relaxed it, with its middle held.", "The values leave out spin–orbit coupling.", "The remaining notes are on the crystal's structure and ground state.", "Without spin–orbit coupling, a narrow gap in r²SCAN+rVV10 of a compound of Sb, Te, Hg or Tl can be too wide as well as too narrow."], "caution": "Some of these results are doubtful; see the notes after them.", "structure": {"cell": {"a": 4.458, "b": 14.866, "c": 10.985}, "sites": [["Ba", "4c", 0, 0.2761, 0.25], ["La", "4a", 0, 0, 0], ["Au", "4c", 0, 0.5256, 0.25], ["Te", "8f", 0, 0.3507, 0.5624], ["S", "4c", 0, 0.931, 0.25]], "relaxed_in": "r²SCAN+rVV10", "starting_structure": "a calculated one from the Open Quantum Materials Database", "slab": {"atoms": 96, "thickness_A": 17.8, "surface_cell": {"a": 10.98, "b": 14.87, "gamma": 90.0}}}, "values": {"surface_energy_J_per_m2": null, "ionisation_energy_eV": null, "electron_affinity_eV": null}, "ground_state": {"method": "r²SCAN+rVV10", "program": "dft", "energy_above_hull_meV_per_atom": 52, "magnetic_order": "none"}, "notes_on_the_results": {"notes": ["More than 3.5 Å below the face, neighbouring atoms move 0.5 Å against each other as the slab relaxes, so it may no longer be a piece of this crystal. So its figures are unreliable, and none is given as a value."], "on_the_method": {"known_error": "None applies, since it gives no value."}}, "run_times": {"this_property": ["The learned potential PET-OMat, first guess at the structure, which DFT may not use (12 atoms): 11 s on 4 vCPUs (AMD EPYC).", "The learned potential PET-OMat, screening and relaxations of candidate slabs, 3 runs (at most 128 atoms): from 69 s (1 face) to 7.0 min (13 faces) on 16 vCPUs (AMD EPYC), summing to 9.4 min.", "r²SCAN+rVV10 relaxation in a fixed cell, 6 runs (cell with vacuum): from 47 s (36 atoms, 4 k-points, 5 steps) to 3.3 min (72 atoms, 4 k-points, 8 steps) on 16 vCPUs, summing to 12 min.", "r²SCAN+rVV10 single point, 9 runs: from 17 s (36 atoms, 4 k-points, cell with vacuum) to 1.9 min (96 atoms, 6 k-points, cell with vacuum) on 16 vCPUs, summing to 6.8 min.", "r²SCAN+rVV10 single point, 2 runs (12 atoms): 19 s (48 k-points) and 36 s (112 k-points) on 4 vCPUs (Intel Xeon).", "r²SCAN+rVV10 single point with band energies, 3 runs (cell with vacuum): from 91 s (72 atoms, 6 k-points, bands at 12 k-points) to 2.4 min (96 atoms, 6 k-points, bands at 12 k-points) on 16 vCPUs (AMD EPYC), summing to 5.6 min.", "r²SCAN+rVV10 single point with band energies, 2 runs (12 atoms, bands at 1 k-point): 11 s (24 k-points) and 13 s (48 k-points) on 4 vCPUs (Intel Xeon).", "HSE06 single point with band energies (12 atoms, 48 k-points, bands at 1 k-point): 25 s on 16 vCPUs (AMD EPYC).", "HSE06 single point, 2 runs (4 k-points, cell with vacuum): 2.0 min (36 atoms) and 5.6 min (48 atoms) on 16 vCPUs (Intel Xeon).", "Together these used 11 vCPU-hours.", "These runs were for 3 cuts of its faces together."]}}